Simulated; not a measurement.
{"material": "Ir(111) on HfSiO₄(100) (zircon structure)", "family": "metal films on oxides and halides", "design": {"metal": "Ir(111)", "substrate": "HfSiO4(100)"}, "interface": "Ir(111) on HfSiO₄(100) (zircon structure)", "metal_structure": "fcc", "model": "A clean film on a clean face, at 0 K. It is strained to a common cell with at least six of its atoms to a layer, and never to a smaller one or a multiple of that, even where the two lattices match, so it usually meets the face at many different sites. The work of adhesion is the work to part them, or twice the metal's surface energy if that is less. The contact angle follows from it by the Young–Dupré equation.", "method": "r²SCAN+rVV10 with PAW at 450 eV, in the DFT code. The learned potential PET-MAD searched for the face's reconstruction and the film's placing, and DFT relaxed the lowest that it found, with the ceramic's lower half held and the film's outer layers rigid. There is no dipole correction. Each material's crystal and surface energy, and an insulator's band edges, were calculated once beforehand, and aren't among this design's timed runs.", "check_against_measurements": {"summary": "The work of adhesion was compared with published wetting, mostly read at second hand (Harding 1970, Ogino 1973, Li 1992, Gladkikh 2015, and others). Nearly all is of liquid drops, whose works were divided by 0.78, the median ratio of the liquids' measured tensions to the calculated surface energies. On 46 pairs, changes were 0.73 J/m² off, against 0.84 for predicting none, but changes of substrate alone were no better than predicting none, and Fe, Co and Ni on silica came out about 1 J/m² too low. So the least change is supported only for a change of metal. A single contact angle, fitted to all pairs, does better, at 0.60. Pairs that reacted in the laboratory were left out, though some are allowed here, such as Ti on MgO. The angle was not scored, and the height and the barrier are unchecked. Three pairs that were found later, on Y₂O₃ and BaTiO₃, were missed by 0.4 to 0.6 J/m², and leave those figures nearly as they are. Only 16 of the listed crystals were compared, so the rest are unchecked, as are films of Sb, Bi and compounds.", "properties": {"work of adhesion": {"bar": "missed, with an error in a change of 0.73 J/m² where at most 0.45 was allowed, and 73% of signs right where 80% were needed", "least_change_taken_as_resolved": "0.8 J/m²"}}, "failed": {"a work of adhesion's change between two substrates": "an error in a change of 0.68 J/m², against a bar of 0.45 and 0.60 for predicting no change"}}, "warnings": ["To fit the cell, the film is strained by over 7% in one direction, far more than a thick film would hold. The work to part is that strained film's, while the metal's surface energy, which sets the contact angle and caps the work of adhesion, is the unstrained one."], "work_of_adhesion_J_per_m2": 1.08, "work_to_part_J_per_m2": 1.08, "work_to_part_before_sides_relax_J_per_m2": 1.52, "work_to_part_by_PET_MAD_J_per_m2": 0.59, "given_back_as_sides_relax_J_per_m2": {"film": 0.09, "ceramic": 0.35}, "contact_angle_degrees": 129, "metal_surface_energy_J_per_m2": 2.91, "ceramic_surface_energy_mean_of_both_faces_J_per_m2": 1.37, "first_layer_above_highest_ceramic_atom_angstrom": 2.02, "first_layer_to_nearest_ceramic_atom": {"Ir–O": {"least_angstrom": 2.07, "mean_angstrom": 2.77, "film_atoms": 12, "film_atoms_near_the_least": 4, "near_means_within_angstrom": 0.35}, "Ir–Hf": {"least_angstrom": 3.02, "mean_angstrom": 3.63, "film_atoms": 12, "film_atoms_near_the_least": 1, "near_means_within_angstrom": 0.35}, "Ir–Si": {"least_angstrom": 3.29, "mean_angstrom": 3.69, "film_atoms": 12, "film_atoms_near_the_least": 7, "near_means_within_angstrom": 0.35}}, "in_the_top_angstrom_of_a_cell_of_the_bare_face": "2 O", "area_angstrom2": 78.3, "film_principal_strains": [0.0999, -0.0678], "angle_as_laid_between_film_shortest_in_plane_bond_and_face_shortest_repeat_degrees": 0.0, "k_mesh": [4, 2, 1], "electron_barrier_with_HSE06_edges_eV": 3.14, "ceramic_HSE06_gap_on_its_mesh_eV": 7.3, "barrier_range_over_the_middle_atoms_eV": 0.53, "barrier_definition": "The bulk's HSE06 conduction edge, lined up on the electrostatic potential at the slab's middle atoms, less the slab's r²SCAN+rVV10 Fermi level. The range is the span of those atoms' line-ups. That span is between single sites of a thin, relaxed slab, and isn't the mean's error. In 173 test designs the innermost atoms alone moved the mean by at most about 0.25 eV.", "bulk_HSE06_and_r2SCAN_edges_seconds_on_16_CPUs": 36, "structure_relaxed_by_PET_MAD": {"cell_angstrom": [[5.964, 0.0, 0.0], [0.0, 13.133, 0.0], [0.0, 0.0, 28.551]], "elements": ["O", "O", "O", "O", "Hf", "Hf", "Si", "Si", "O", "O", "O", "O", "Hf", "Hf", "Si", "Si", "O", "O", "O", "O", "O", "O", "O", "O", "O", "O", "O", "O", "Hf", "Hf", "Si", "Si", "O", "O", "O", "O", "Hf", "Hf", "Si", "Si", "O", "O", "O", "O", "O", "O", "O", "O", "O", "O", "O", "O", "Hf", "Hf", "O", "O", "Si", "Si", "O", "O", "Hf", "Hf", "Si", "Si", "O", "O", "O", "O", "O", "O", "O", "O", "Ir", "Ir", "Ir", "Ir", "Ir", "Ir", "Ir", "Ir", "Ir", "Ir", "Ir", "Ir", "Ir", "Ir", "Ir", "Ir", "Ir", "Ir", "Ir", "Ir", "Ir", "Ir", "Ir", "Ir", "Ir", "Ir", "Ir", "Ir", "Ir", "Ir", "Ir", "Ir", "Ir", "Ir", "Ir", "Ir", "Ir", "Ir", "Ir", "Ir", "Ir", "Ir", "Ir", "Ir", "Ir", "Ir", "Ir", "Ir"], "positions_angstrom": [[2.48, 1.641, 5.5], [2.48, 8.208, 5.5], [3.483, 4.925, 5.5], [3.483, 11.491, 5.5], [5.156, 4.925, 6.723], [5.156, 11.491, 6.723], [3.689, 1.642, 6.557], [3.689, 8.208, 6.557], [4.838, 2.825, 6.553], [4.838, 9.391, 6.553], [4.838, 0.458, 6.553], [4.838, 7.025, 6.553], [0.808, 1.642, 6.723], [0.808, 8.208, 6.723], [2.274, 4.925, 6.557], [2.274, 11.491, 6.557], [1.126, 6.108, 6.553], [1.126, 12.674, 6.553], [1.126, 3.742, 6.553], [1.126, 10.308, 6.553], [2.705, 1.642, 7.901], [2.705, 8.208, 7.901], [3.259, 4.925, 7.901], [3.259, 11.492, 7.901], [5.618, 4.925, 8.747], [5.618, 11.492, 8.747], [0.346, 1.642, 8.747], [0.346, 8.208, 8.747], [2.237, 1.642, 9.956], [2.237, 8.208, 9.956], [0.746, 4.925, 9.956], [0.746, 11.492, 9.956], [1.82, 6.139, 9.956], [1.82, 12.706, 9.956], [1.82, 3.711, 9.956], [1.82, 10.277, 9.956], [3.728, 4.925, 9.956], [3.728, 11.492, 9.956], [5.219, 1.642, 9.956], [5.219, 8.208, 9.956], [4.144, 2.856, 9.956], [4.144, 9.423, 9.956], [4.144, 0.427, 9.956], [4.144, 6.994, 9.956], [5.642, 4.922, 11.195], [5.64, 11.496, 11.191], [0.326, 1.645, 11.178], [0.328, 8.209, 11.198], [2.643, 1.644, 12.029], [2.678, 8.208, 12.048], [3.311, 4.944, 12.061], [3.306, 11.47, 12.04], [5.22, 4.913, 13.239], [5.222, 11.504, 13.223], [4.788, 2.83, 13.275], [4.86, 9.431, 13.259], [3.669, 1.639, 13.29], [3.789, 8.21, 13.238], [4.796, 0.457, 13.269], [4.86, 6.989, 13.262], [0.693, 1.645, 13.187], [0.814, 8.207, 13.29], [2.257, 4.881, 13.303], [2.248, 11.535, 13.276], [1.19, 6.111, 13.352], [1.111, 12.703, 13.234], [1.115, 3.714, 13.251], [1.185, 10.307, 13.344], [2.459, 1.626, 14.386], [2.712, 8.224, 14.43], [3.391, 4.73, 14.455], [3.394, 11.703, 14.406], [0.134, 3.732, 16.468], [3.32, 3.921, 16.523], [1.574, 5.919, 16.59], [0.427, 8.163, 16.292], [4.927, 6.057, 16.607], [3.148, 8.131, 16.477], [1.62, 10.412, 16.648], [0.134, 12.586, 16.54], [4.965, 10.257, 16.575], [3.391, 12.352, 16.437], [1.912, 1.557, 16.439], [4.634, 1.598, 16.564], [0.357, 2.142, 18.629], [3.203, 2.315, 18.666], [1.686, 4.411, 18.717], [0.303, 6.644, 18.768], [4.805, 4.408, 18.72], [3.207, 6.582, 18.654], [1.791, 8.82, 18.735], [0.221, 11.016, 18.759], [4.681, 8.735, 18.68], [3.318, 10.954, 18.694], [1.871, 13.143, 18.618], [4.631, 13.207, 18.701], [0.266, 0.689, 20.838], [3.248, 0.689, 20.838], [1.757, 2.878, 20.838], [0.266, 5.066, 20.838], [4.739, 2.878, 20.838], [3.248, 5.066, 20.838], [1.757, 7.255, 20.838], [0.266, 9.444, 20.838], [4.739, 7.255, 20.838], [3.248, 9.444, 20.838], [1.757, 11.633, 20.838], [4.739, 11.633, 20.838], [0.266, 3.607, 23.051], [3.248, 3.607, 23.051], [1.757, 5.796, 23.051], [0.266, 7.985, 23.051], [4.739, 5.796, 23.051], [3.248, 7.985, 23.051], [1.757, 10.174, 23.051], [0.266, 12.363, 23.051], [4.739, 10.174, 23.051], [3.248, 12.363, 23.051], [1.757, 1.418, 23.051], [4.739, 1.418, 23.051]]}, "structure_relaxed_by_DFT": {"cell_angstrom": [[5.964, 0.0, 0.0], [0.0, 13.133, 0.0], [0.0, 0.0, 28.551]], "elements": ["O", "O", "O", "O", "Hf", "Hf", "Si", "Si", "O", "O", "O", "O", "Hf", "Hf", "Si", "Si", "O", "O", "O", "O", "O", "O", "O", "O", "O", "O", "O", "O", "Hf", "Hf", "Si", "Si", "O", "O", "O", "O", "Hf", "Hf", "Si", "Si", "O", "O", "O", "O", "O", "O", "O", "O", "O", "O", "O", "O", "Hf", "Hf", "O", "O", "Si", "Si", "O", "O", "Hf", "Hf", "Si", "Si", "O", "O", "O", "O", "O", "O", "O", "O", "Ir", "Ir", "Ir", "Ir", "Ir", "Ir", "Ir", "Ir", "Ir", "Ir", "Ir", "Ir", "Ir", "Ir", "Ir", "Ir", "Ir", "Ir", "Ir", "Ir", "Ir", "Ir", "Ir", "Ir", "Ir", "Ir", "Ir", "Ir", "Ir", "Ir", "Ir", "Ir", "Ir", "Ir", "Ir", "Ir", "Ir", "Ir", "Ir", "Ir", "Ir", "Ir", "Ir", "Ir", "Ir", "Ir", "Ir", "Ir"], "positions_angstrom": [[2.48, 1.641, 5.5], [2.48, 8.208, 5.5], [3.483, 4.925, 5.5], [3.483, 11.491, 5.5], [5.156, 4.925, 6.723], [5.156, 11.491, 6.723], [3.689, 1.642, 6.557], [3.689, 8.208, 6.557], [4.838, 2.825, 6.553], [4.838, 9.391, 6.553], [4.838, 0.458, 6.553], [4.838, 7.025, 6.553], [0.808, 1.642, 6.723], [0.808, 8.208, 6.723], [2.274, 4.925, 6.557], [2.274, 11.491, 6.557], [1.126, 6.108, 6.553], [1.126, 12.674, 6.553], [1.126, 3.742, 6.553], [1.126, 10.308, 6.553], [2.705, 1.642, 7.901], [2.705, 8.208, 7.901], [3.259, 4.925, 7.901], [3.259, 11.492, 7.901], [5.618, 4.925, 8.747], [5.618, 11.492, 8.747], [0.346, 1.642, 8.747], [0.346, 8.208, 8.747], [2.237, 1.642, 9.956], [2.237, 8.208, 9.956], [0.746, 4.925, 9.956], [0.746, 11.492, 9.956], [1.82, 6.139, 9.956], [1.82, 12.706, 9.956], [1.82, 3.711, 9.956], [1.82, 10.277, 9.956], [3.728, 4.925, 9.956], [3.728, 11.492, 9.956], [5.219, 1.642, 9.956], [5.219, 8.208, 9.956], [4.144, 2.856, 9.956], [4.144, 9.423, 9.956], [4.144, 0.427, 9.956], [4.144, 6.994, 9.956], [5.635, 4.926, 11.18], [5.634, 11.49, 11.177], [0.335, 1.642, 11.161], [0.335, 8.208, 11.184], [2.645, 1.64, 11.998], [2.684, 8.206, 12.016], [3.313, 4.95, 12.032], [3.306, 11.462, 12.013], [5.223, 4.906, 13.248], [5.222, 11.51, 13.232], [4.787, 2.832, 13.215], [4.864, 9.435, 13.231], [3.677, 1.64, 13.253], [3.801, 8.21, 13.198], [4.793, 0.453, 13.212], [4.863, 6.984, 13.235], [0.692, 1.644, 13.185], [0.818, 8.207, 13.312], [2.249, 4.875, 13.261], [2.24, 11.538, 13.239], [1.196, 6.112, 13.329], [1.109, 12.706, 13.182], [1.116, 3.708, 13.182], [1.191, 10.303, 13.318], [2.454, 1.632, 14.337], [2.718, 8.222, 14.385], [3.383, 4.704, 14.413], [3.388, 11.719, 14.368], [0.1, 3.732, 16.356], [3.323, 3.919, 16.44], [1.566, 5.922, 16.476], [0.435, 8.175, 16.307], [4.899, 6.087, 16.504], [3.106, 8.159, 16.418], [1.606, 10.442, 16.536], [0.105, 12.607, 16.446], [4.936, 10.263, 16.463], [3.389, 12.403, 16.368], [1.906, 1.577, 16.356], [4.618, 1.614, 16.483], [0.362, 2.154, 18.52], [3.186, 2.309, 18.58], [1.698, 4.42, 18.591], [0.291, 6.64, 18.659], [4.775, 4.42, 18.611], [3.194, 6.576, 18.54], [1.795, 8.831, 18.633], [0.208, 11.014, 18.651], [4.656, 8.748, 18.578], [3.294, 10.959, 18.568], [1.857, 13.14, 18.517], [4.618, 13.216, 18.606], [0.255, 0.69, 20.731], [3.237, 0.69, 20.731], [1.746, 2.879, 20.731], [0.255, 5.068, 20.731], [4.728, 2.879, 20.731], [3.237, 5.068, 20.731], [1.746, 7.256, 20.731], [0.255, 9.445, 20.731], [4.728, 7.256, 20.731], [3.237, 9.445, 20.731], [1.746, 11.634, 20.731], [4.728, 11.634, 20.731], [0.255, 3.608, 22.944], [3.237, 3.608, 22.944], [1.746, 5.797, 22.944], [0.255, 7.986, 22.944], [4.728, 5.797, 22.944], [3.237, 7.986, 22.944], [1.746, 10.175, 22.944], [0.255, 12.364, 22.944], [4.728, 10.175, 22.944], [3.237, 12.364, 22.944], [1.746, 1.419, 22.944], [4.728, 1.419, 22.944]]}, "run_times": ["search of a film's placings with PET-MAD (120 atoms): 149 s on 16 vCPUs (AMD EPYC).", "r²SCAN+rVV10 relaxation of a slab, 5 runs (48 to 120 atoms): 56 to 409 s each on 16 vCPUs (AMD EPYC, Intel Xeon).", "r²SCAN+rVV10 levels of a slab (120 atoms): 98 s on 16 vCPUs (AMD EPYC)."]}